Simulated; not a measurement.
{"formula": "Zr3Ir2PdZn2Al", "space_group": "Amm2", "property": "Bader charges", "method": {"name": "r²SCAN, with Bader's analysis of the density", "program": "our DFT code", "known_error": "In our tests on over 100 crystals, our DFT code's and VASP's mean charges of an element differed by 0.01 e in the median, and by about 0.3 e at most, in perchlorates, where our DFT code's match a calculation with all the electrons."}, "notes": ["A Bader charge is not an oxidation state: in a salt it's usually smaller, and in an alloy it also counts how the atoms share the space.", "Our own script averages the atoms' charges, and gives any maximum of the density on a bond between two like atoms of a non-metal or metalloid to those atoms.", "Electrons between the atoms, as in an electride, count as an atom's unless the density has a maximum there.", "The values leave out spin–orbit coupling."], "values": {"mean_charges_e": {"Zr": 1.67, "Ir": -2.31, "Pd": -1.75, "Zn": -0.09, "Al": 1.51}, "mean_basin_volumes_Å3": {"Zr": 13.6, "Ir": 25.9, "Pd": 23.2, "Zn": 14.9, "Al": 8.7}}, "structure": {"cell": {"a": 3.394, "b": 12.631, "c": 7.199}, "sites": [["Zr", "2a", 0, 0, 0], ["Zr", "4d", 0, 0.2058, 0.3983], ["Ir", "4e", 0.5, 0.1634, 0.1044], ["Pd", "2a", 0, 0, 0.5949], ["Zn", "4e", 0.5, 0.1343, 0.7309], ["Al", "2b", 0.5, 0, 0.3384]], "relaxed_in": "r²SCAN", "starting_structure": "a calculated one from the Open Quantum Materials Database"}, "ground_state": {"method": "r²SCAN", "program": "our DFT code", "energy_above_hull_meV_per_atom": 9, "magnetic_order": "none"}, "run_times": {"this_property": ["Our DFT code, r²SCAN single point with Bader charges (9 atoms, 600 k-points): 56 s on 4 vCPUs (AMD EPYC)."]}}